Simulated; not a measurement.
{"material": "amorphous Ta₇₇Y₂₃ oxide", "nominal_atomic_percent": {"O": 69.42, "Ta": 23.55, "Y": 7.03}, "how_its_cells_were_made": "The learned potential PET-MAD-S 1.6 cooled 6 melts of about 98 atoms (starting temperature 4200 to 4400 K) at 93 to 98 K/ps, with its pressure corrected to DFT's, to 45% of their starting temperature, and then to 300 K in a few ps. VASP, in r²SCAN+rVV10 without spin, then relaxed each glass's atoms and volume at 0 K. Springs kept the hot anions from pairing. So fast a quench leaves more disorder than a real glass has, and the composition may really crystallise or unmix.", "cell": "Number 5 of 6. One cell's values scatter about the glass's.", "atoms_in_the_cell": {"O": 68, "Ta": 23, "Y": 7}, "structure": {"method": "A learned potential's quench, last relaxed in r²SCAN+rVV10 by our DFT code.", "cubic_cell_side_angstrom": 10.912, "positions_angstrom": {"O": [[5.61, 8.78, 2.7], [1.48, 1.43, 3.7], [3.48, 7.67, 1.74], [8.91, 2.82, 0.41], [4.05, 6.65, 3.92], [2.88, 9.38, 3.95], [10.32, 0.82, 7.28], [0.92, 3.74, 9.57], [1.14, 7.72, 2.06], [2.15, 7.96, 6.6], [5.47, 2.04, 6.96], [7.07, 6.22, 5.63], [1.93, 7.01, 9.4], [8.76, 10.68, 4.15], [1.41, 3.59, 5.83], [8.82, 5.21, 3.58], [1.71, 10.45, 8.51], [4.83, 10.88, 5.06], [2.44, 4.31, 3.4], [10.17, 3.44, 7.66], [5.45, 2.71, 1.23], [10.69, 8.92, 7.04], [4.78, 9.55, 10.65], [2.27, 9.28, 10.88], [8.27, 8.06, 10.01], [7.96, 2.29, 8.39], [7.78, 2.71, 3.14], [2.72, 3.03, 1.12], [9.59, 7.61, 5.21], [10.2, 6.12, 10.77], [2.33, 0.45, 5.98], [6.4, 6.31, 3.3], [3.52, 1.02, 10.35], [10.66, 8.66, 0.06], [4.72, 4.33, 6.24], [2.49, 2.49, 8.18], [7.74, 5.22, 9.45], [7.1, 9.82, 7.91], [4.59, 6.93, 6.35], [3.5, 0.01, 2.12], [7.85, 4.92, 1.2], [7.14, 8.8, 4.69], [1.24, 6.57, 4.37], [4.27, 5.33, 1.76], [10.86, 4.3, 2.77], [5.4, 4.06, 3.82], [9.22, 0.01, 9.78], [4.94, 3.6, 9.29], [9.28, 10.39, 1.88], [3.98, 8.75, 8.3], [4.72, 0.16, 8.29], [7.58, 3.49, 5.77], [10.13, 2.55, 5.07], [2.86, 5.0, 7.79], [0.82, 10.29, 2.21], [4.86, 6.51, 9.05], [6.45, 0.38, 2.92], [4.06, 2.02, 3.69], [8.37, 7.89, 2.5], [1.74, 5.64, 1.03], [6.37, 6.98, 0.41], [0.79, 1.32, 10.72], [10.29, 2.0, 2.63], [7.2, 9.78, 0.84], [0.34, 5.86, 7.12], [7.7, 0.86, 6.28], [0.16, 10.33, 4.95], [6.48, 1.11, 9.99]], "Ta": [[0.92, 7.1, 0.08], [8.28, 6.23, 10.8], [9.04, 9.61, 0.07], [0.53, 7.31, 5.98], [5.4, 5.59, 5.05], [10.49, 0.25, 3.3], [0.79, 10.59, 6.86], [4.17, 3.5, 2.36], [2.41, 9.39, 1.83], [7.52, 9.76, 2.87], [2.34, 6.21, 2.78], [3.39, 10.22, 9.41], [9.02, 3.61, 2.25], [5.32, 7.05, 1.95], [6.52, 0.74, 8.11], [0.75, 3.15, 4.01], [1.06, 4.12, 7.62], [3.18, 0.37, 4.26], [8.83, 2.47, 6.52], [2.17, 2.41, 10.38], [8.22, 6.81, 4.1], [4.2, 3.26, 7.7], [3.43, 6.9, 8.01]], "Y": [[6.86, 3.32, 10.42], [6.04, 8.34, 9.43], [6.22, 1.97, 4.61], [9.96, 2.08, 9.59], [8.66, 9.68, 6.15], [5.42, 0.39, 0.93], [4.8, 8.7, 4.93]]}}, "density": {"method": "The volume that VASP's r²SCAN+rVV10 gave after the learned potential's quench.", "known_error": "It was 4% from the measured density (root mean square) in 45 oxide glasses and dense films.", "g_per_cm3": 7.5}, "thermal_conductivity": {"method": "Calculated by the harmonic theory of Allen and Feldman, in r²SCAN+rVV10 without spin, by our plane-wave PAW DFT code. That relaxed the cell's atoms again at its volume, to 0.003 eV/Å, and found its force constants by perturbation theory, at 500 eV and Γ. They were interpolated to 4×4×4 wavevectors, with the long-ranged forces of the Born charges. A mode's diffusivity sums its couplings to the others by the heat flux, and we gave that sum's delta function a Gaussian's standard deviation of 1.1 meV, which is four spacings of the lower half of the modes. The modes have Bose–Einstein statistics, and the structure is frozen at every temperature. Anharmonicity, the long free paths of sound waves, any electrons' heat and a film's interfaces are left out.", "known_error": "It usually reads low, and it failed its check on films. For about 55 bulk oxide glasses at room temperature, it gave a median 0.8 of the measured value, and 0.65 to 1.1 for eight in ten. About a quarter of those were measured as diffusivities, which we multiplied by our own heat capacities. For 19 oxide and nitride films the median was 0.8 too, but that range was 0.5 to 1.6, and it predicted the changes between one laboratory's films no better than assuming none. In–Zn and In–Ga–Zn oxides read 0.45 to 0.75, and no oxide of Hf or Zr could be checked. Other temperatures are nearly unchecked, and the cold values can be much lower still, as Si₃N₄'s was at 100 K.", "at_300_k_w_per_m_k": 0.735, "along_x_y_and_z_at_300_k_w_per_m_k": [0.808, 0.72, 0.678], "by_temperature_w_per_m_k": {"100 K": 0.379, "150 K": 0.515, "200 K": 0.613, "250 K": 0.684, "300 K": 0.735, "400 K": 0.801, "500 K": 0.839, "600 K": 0.862}}, "dielectric_response": {"method": "Perturbation theory in r²SCAN+rVV10 by our DFT code, on a shifted 2×2×2 mesh, with the ions' part from the harmonic modes at Γ. One soft mode can dominate that part in a cell.", "known_error": "These weren't themselves checked against measurements. In 356 oxide cells both constants were a median 2% above those of a method in VASP, whose static constant erred by about 25% against measured oxides. That one was 1.6 to 1.8 times too high for five of nine films with much La or Zr, and only 0.4 to 0.6 of the four highest measured constants, those of Nb₂O₅, SrTa₂O₆, LaLuO₃ and a bismuth borate.", "electronic_dielectric_constant": 4.31, "static_dielectric_constant": 18.5, "mean_born_charges_e": {"O": -2.43, "Ta": 5.95, "Y": 4.05}}, "run_times": ["r²SCAN+rVV10 relaxation, perturbation theory with a field and Allen–Feldman sums in our DFT code (98 atoms): 626 s on 16 vCPUs (AMD EPYC)."]}